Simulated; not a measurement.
{"series": "Ions by the loss of NH2 from Mo(NH2)X, in the gas", "what_changes": "the ligand X", "about": "These values are gathered from the members' own records, and the series may have further members that aren't given here. A pair of members is compared in the methods that have both. The methods disagree on it if two put it in opposite orders, each by more than any stated margin, and it's otherwise too close to tell if one is within that margin. Signs are counted likewise. A percentage is null where the mean size is within the margin. Agreement between methods doesn't show that they're right.", "quantities": [{"quantity": "the threshold at 0 K of dissociative attachment, with the electron on what is lost, in eV", "methods_and_checks": ["A threshold is the least energy that an electron has to bring for the parts at rest, with no barrier or resonance calculated, and a negative one means that the step gives out energy. Single points in PySCF, in a triple-zeta basis with diffuse functions (quadruple zeta for CCSD(T)), on ωB97X-D3(BJ) structures, with a shared spin–orbit shift and, unless the value is vertical, zero-point energy. A member may never have been made. Each ion has the lowest form that any start reached. Other isomers weren't searched for, and may lie lower. Thresholds of attachment aren't checked against measurements."], "members": [{"member": "e⁻ + MoCp(NH2) → MoCp + NH2⁻ (X = Cp)", "ωB97M-V": 3.58, "PBE0-D3(BJ)": 3.63, "r²SCAN-D4": 3.55, "B2GP-PLYP-D3(BJ)": 3.78, "CCSD(T)": 3.66}, {"member": "e⁻ + MoF(NH2) → MoF + NH2⁻ (X = F)", "ωB97M-V": 2.81, "PBE0-D3(BJ)": 2.89, "r²SCAN-D4": 2.84, "B2GP-PLYP-D3(BJ)": 2.91, "CCSD(T)": 2.83}, {"member": "e⁻ + MoCl(NH2) → MoCl + NH2⁻ (X = Cl)", "ωB97M-V": 2.69, "PBE0-D3(BJ)": 2.77, "r²SCAN-D4": 2.76, "B2GP-PLYP-D3(BJ)": 2.78, "CCSD(T)": 2.72}, {"member": "e⁻ + Mo(NH2)2 → Mo(NH2) + NH2⁻ (X = NH2, amido)", "note": "Mo(NH2) keeps 1 imaginary mode, of up to 197i cm⁻¹, which pushing the atoms that way didn't remove.", "ωB97M-V": 2.93, "PBE0-D3(BJ)": 2.99, "r²SCAN-D4": 2.95, "B2GP-PLYP-D3(BJ)": 3.02, "CCSD(T)": 2.97}], "agreement": {"margin": 0.05, "all methods": {"on_each_member's_sign": {"agree": 4, "disagree": 0}, "on_each_pair's_order": {"agree": 6, "disagree": 0}}, "PBE0-D3(BJ) against ωB97M-V": {"on_each_member's_sign": {"agree": 4, "disagree": 0}, "on_each_pair's_order": {"agree": 6, "disagree": 0}, "mean_difference": 0.0675, "mean_absolute_difference_as_percent_of_the_mean_size": 2.2, "mean_absolute_difference_in_changes_between_members_as_percent_of_their_mean_size": 3.9}, "r²SCAN-D4 against ωB97M-V": {"on_each_member's_sign": {"agree": 4, "disagree": 0}, "on_each_pair's_order": {"agree": 6, "disagree": 0}, "mean_difference": 0.0225, "mean_absolute_difference_as_percent_of_the_mean_size": 1.2, "mean_absolute_difference_in_changes_between_members_as_percent_of_their_mean_size": 11.1}, "B2GP-PLYP-D3(BJ) against ωB97M-V": {"on_each_member's_sign": {"agree": 4, "disagree": 0}, "on_each_pair's_order": {"agree": 6, "disagree": 0}, "mean_difference": 0.12, "mean_absolute_difference_as_percent_of_the_mean_size": 4.0, "mean_absolute_difference_in_changes_between_members_as_percent_of_their_mean_size": 12.2}, "CCSD(T) against ωB97M-V": {"on_each_member's_sign": {"agree": 4, "disagree": 0}, "on_each_pair's_order": {"agree": 6, "disagree": 0}, "mean_difference": 0.0425, "mean_absolute_difference_as_percent_of_the_mean_size": 1.4, "mean_absolute_difference_in_changes_between_members_as_percent_of_their_mean_size": 6.8}}}, {"quantity": "the threshold at 0 K of dissociative ionisation, in eV", "methods_and_checks": ["A threshold is the least energy that an electron has to bring for the parts at rest, with no barrier or resonance calculated, and a negative one means that the step gives out energy. Single points in PySCF, in a triple-zeta basis with diffuse functions (quadruple zeta for CCSD(T)), on ωB97X-D3(BJ) structures, with a shared spin–orbit shift and, unless the value is vertical, zero-point energy. A member may never have been made. Each ion has the lowest form that any start reached. Other isomers weren't searched for, and may lie lower. The check that follows covers only the members that are marked as within it. On 16 measured thresholds of dissociative ionisation (of halomethanes, three hydrides and three carbonyls), ωB97M-V is off by a mean of 0.25 eV (2.1%), which passes the limit of 3% that was set beforehand, as do its trends."], "members": [{"member": "e⁻ + MoCp(NH2) → MoCp⁺ + NH2 + 2 e⁻ (X = Cp)", "ωB97M-V": 9.99, "PBE0-D3(BJ)": 9.96, "r²SCAN-D4": 10.02, "B2GP-PLYP-D3(BJ)": 10.05, "CCSD(T)": 10.15}, {"member": "e⁻ + MoF(NH2) → MoF⁺ + NH2 + 2 e⁻ (X = F)", "ωB97M-V": 11.34, "PBE0-D3(BJ)": 11.48, "r²SCAN-D4": 11.63, "B2GP-PLYP-D3(BJ)": 11.45, "CCSD(T)": 11.57}, {"member": "e⁻ + MoCl(NH2) → MoCl⁺ + NH2 + 2 e⁻ (X = Cl)", "ωB97M-V": 11.35, "PBE0-D3(BJ)": 11.45, "r²SCAN-D4": 11.6, "B2GP-PLYP-D3(BJ)": 11.46, "CCSD(T)": 11.59}, {"member": "e⁻ + Mo(NH2)2 → Mo(NH2)⁺ + NH2 + 2 e⁻ (X = NH2, amido)", "ωB97M-V": 10.34, "PBE0-D3(BJ)": 10.3, "r²SCAN-D4": 10.26, "B2GP-PLYP-D3(BJ)": 10.39, "CCSD(T)": 10.4}], "agreement": {"margin": 0.05, "all methods": {"on_each_member's_sign": {"agree": 4, "disagree": 0}, "on_each_pair's_order": {"agree": 5, "disagree": 0, "too_close_to_tell": 1}}, "PBE0-D3(BJ) against ωB97M-V": {"on_each_member's_sign": {"agree": 4, "disagree": 0}, "on_each_pair's_order": {"agree": 5, "disagree": 0, "too_close_to_tell": 1}, "mean_difference": 0.0425, "mean_absolute_difference_as_percent_of_the_mean_size": 0.7, "mean_absolute_difference_in_changes_between_members_as_percent_of_their_mean_size": 13.2}, "r²SCAN-D4 against ωB97M-V": {"on_each_member's_sign": {"agree": 4, "disagree": 0}, "on_each_pair's_order": {"agree": 5, "disagree": 0, "too_close_to_tell": 1}, "mean_difference": 0.123, "mean_absolute_difference_as_percent_of_the_mean_size": 1.5, "mean_absolute_difference_in_changes_between_members_as_percent_of_their_mean_size": 26.2}, "B2GP-PLYP-D3(BJ) against ωB97M-V": {"on_each_member's_sign": {"agree": 4, "disagree": 0}, "on_each_pair's_order": {"agree": 5, "disagree": 0, "too_close_to_tell": 1}, "mean_difference": 0.0825, "mean_absolute_difference_as_percent_of_the_mean_size": 0.8, "mean_absolute_difference_in_changes_between_members_as_percent_of_their_mean_size": 4.5}, "CCSD(T) against ωB97M-V": {"on_each_member's_sign": {"agree": 4, "disagree": 0}, "on_each_pair's_order": {"agree": 5, "disagree": 0, "too_close_to_tell": 1}, "mean_difference": 0.173, "mean_absolute_difference_as_percent_of_the_mean_size": 1.6, "mean_absolute_difference_in_changes_between_members_as_percent_of_their_mean_size": 12.0}}}, {"quantity": "the threshold at 0 K of dissociative attachment, with the electron on what remains, in eV", "methods_and_checks": ["A threshold is the least energy that an electron has to bring for the parts at rest, with no barrier or resonance calculated, and a negative one means that the step gives out energy. Single points in PySCF, in a triple-zeta basis with diffuse functions (quadruple zeta for CCSD(T)), on ωB97X-D3(BJ) structures, with a shared spin–orbit shift and, unless the value is vertical, zero-point energy. A member may never have been made. Each ion has the lowest form that any start reached. Other isomers weren't searched for, and may lie lower. Thresholds of attachment aren't checked against measurements."], "members": [{"member": "e⁻ + MoCp(NH2) → MoCp⁻ + NH2 (X = Cp)", "ωB97M-V": 3.3, "PBE0-D3(BJ)": 3.21, "r²SCAN-D4": 3.02, "B2GP-PLYP-D3(BJ)": 3.47, "CCSD(T)": 3.27}, {"member": "e⁻ + MoF(NH2) → MoF⁻ + NH2 (X = F)", "note": "The methods disagree on the spin of MoF⁻: the septet is lower in r²SCAN-D4, by up to 0.07 eV. The relaxed MoF⁻ is taken as the quintet in every method.", "ωB97M-V": 2.6, "PBE0-D3(BJ)": 2.78, "r²SCAN-D4": 2.76, "B2GP-PLYP-D3(BJ)": 2.76, "CCSD(T)": 2.62}, {"member": "e⁻ + MoCl(NH2) → MoCl⁻ + NH2 (X = Cl)", "note": "The quintet of MoCl⁻ lies too close to its septet to be sure of its spin.", "ωB97M-V": 2.24, "PBE0-D3(BJ)": 2.17, "r²SCAN-D4": 2.11, "B2GP-PLYP-D3(BJ)": 2.35, "CCSD(T)": 2.22}, {"member": "e⁻ + Mo(NH2)2 → Mo(NH2)⁻ + NH2 (X = NH2, amido)", "ωB97M-V": 2.99, "PBE0-D3(BJ)": 3.13, "r²SCAN-D4": 3.08, "B2GP-PLYP-D3(BJ)": 3.15, "CCSD(T)": 3.0}], "agreement": {"margin": 0.05, "all methods": {"on_each_member's_sign": {"agree": 4, "disagree": 0}, "on_each_pair's_order": {"agree": 5, "disagree": 1}}, "PBE0-D3(BJ) against ωB97M-V": {"on_each_member's_sign": {"agree": 4, "disagree": 0}, "on_each_pair's_order": {"agree": 6, "disagree": 0}, "mean_difference": 0.04, "mean_absolute_difference_as_percent_of_the_mean_size": 4.3, "mean_absolute_difference_in_changes_between_members_as_percent_of_their_mean_size": 28.6}, "r²SCAN-D4 against ωB97M-V": {"on_each_member's_sign": {"agree": 4, "disagree": 0}, "on_each_pair's_order": {"agree": 5, "disagree": 1}, "mean_difference": -0.04, "mean_absolute_difference_as_percent_of_the_mean_size": 5.9, "mean_absolute_difference_in_changes_between_members_as_percent_of_their_mean_size": 43.1}, "B2GP-PLYP-D3(BJ) against ωB97M-V": {"on_each_member's_sign": {"agree": 4, "disagree": 0}, "on_each_pair's_order": {"agree": 6, "disagree": 0}, "mean_difference": 0.15, "mean_absolute_difference_as_percent_of_the_mean_size": 5.4, "mean_absolute_difference_in_changes_between_members_as_percent_of_their_mean_size": 5.0}, "CCSD(T) against ωB97M-V": {"on_each_member's_sign": {"agree": 4, "disagree": 0}, "on_each_pair's_order": {"agree": 6, "disagree": 0}, "mean_difference": -0.005, "mean_absolute_difference_as_percent_of_the_mean_size": 0.7, "mean_absolute_difference_in_changes_between_members_as_percent_of_their_mean_size": 5.0}}}]}